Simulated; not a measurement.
{"formula": "Cu6OF11", "space_group": "P1", "property": "orbital make-up of the electronic states", "method": {"name": "r²SCAN, with Löwdin's projections of the states", "program": "our DFT code", "known_error": "In our tests on 61 crystals, our DFT code and VASP agreed within 0.05 eV on a centre and 1 point on a share nine times in ten, but another choice of orbitals often changes a share by 10 to 60% of itself, and typically moves a centre by 0.1 eV, or by 0.3 for an early metal's d and 0.7 for a metal's p."}, "notes": ["Our DFT code projects the states on free atoms' orbitals, made orthogonal by Löwdin's method, and our own script averages over energy, so counts and shares are approximate.", "A shell's centre is the mean energy of the middle 80% of its filled states, over all its element's atoms, and its marks are the means around their 10% and 90% points. Its count includes its share of the bonds, so a formally empty shell has one too.", "What a shell has below the lowest energy that is counted, as in the 2s bands of N, O and F, is left out, so its count can be short.", "Energies are from the valence-band top, and states are counted down to −12 eV. A shell may have gaps between its marks, so its centre is a mean and needn't be a level. Weight in a distant band can pull a mark far out, and the centre too.", "The shares of the highest filled and the lowest empty state are means over any states that are degenerate with them. Those within 0.3 eV can differ, since a flatter band nearby can outweigh that state.", "The rest of the states lies in shells that aren't named, such as most elements' outer s, or in no orbital, as between the atoms. Most metals' empty p shells aren't projected on, so their neighbours' counts and shares take in part of that weight.", "The remaining notes are on the crystal's structure and ground state.", "r²SCAN can choose the wrong magnetic order, or give one to a crystal that really has none."], "caution": "The crystal's structure or ground state is in some doubt; see the notes after the results.", "values": {"filled_shells": {"Cu 3d": {"electrons_per_atom": 9.1, "centre_eV": -2.31, "lower_mark_eV": -5.4, "upper_mark_eV": -0.7}, "O 2p": {"electrons_per_atom": 5.0, "centre_eV": -2.65, "lower_mark_eV": -5.7, "upper_mark_eV": -0.2}, "F 2p": {"electrons_per_atom": 5.7, "centre_eV": -4.47, "lower_mark_eV": -6.5, "upper_mark_eV": -2.0}}, "shares_within_0.3_eV_of_the_valence_band_top_percent": {"Cu 3d": 57, "O 2p": 24, "F 2p": 16, "the rest": 3}, "shares_within_0.3_eV_of_the_conduction_band_bottom_percent": {"Cu 3d": 62, "F 2p": 23, "O 2p": 11, "the rest": 4}, "shares_of_the_highest_filled_state_percent": {"Cu 3d": 61, "F 2p": 25, "O 2p": 12, "the rest": 2}, "shares_of_the_lowest_empty_state_percent": {"Cu 3d": 70, "F 2p": 26, "O 2p": 1, "the rest": 3}, "other_spins_edge_below_the_valence_band_top_eV": 0.09, "other_spins_edge_above_the_conduction_band_bottom_eV": 0.71, "top_and_bottom_have_opposite_spins": true}, "structure": {"cell": {"a": 5.613, "b": 5.909, "c": 7.024, "alpha": 74.38, "beta": 72.2, "gamma": 66.95}, "sites": [["Cu", "1a", 0, 0, 0], ["Cu", "1a", 0.0078, 0.0143, 0.4876], ["Cu", "1a", 0.3151, 0.3839, 0.1505], ["Cu", "1a", 0.3309, 0.3501, 0.6534], ["Cu", "1a", 0.6752, 0.6735, 0.8266], ["Cu", "1a", 0.6922, 0.685, 0.3167], ["O", "1a", 0.0283, 0.6718, 0.1655], ["F", "1a", 0.0814, 0.1108, 0.1975], ["F", "1a", 0.2407, 0.2817, 0.4403], ["F", "1a", 0.3267, 0.7383, 0.4722], ["F", "1a", 0.3576, 0.9561, 0.8422], ["F", "1a", 0.4062, 0.4445, 0.8596], ["F", "1a", 0.5976, 0.5962, 0.1123], ["F", "1a", 0.631, 0.096, 0.135], ["F", "1a", 0.692, 0.295, 0.5039], ["F", "1a", 0.7617, 0.7626, 0.5412], ["F", "1a", 0.9238, 0.9267, 0.7806], ["F", "1a", 0.9769, 0.3708, 0.8176]], "relaxed_in": "r²SCAN", "starting_structure": "a calculated one from the Materials Project"}, "ground_state": {"method": "r²SCAN", "program": "our DFT code", "energy_above_hull_meV_per_atom": 38, "magnetic_order": "ferrimagnetic", "kind_of_order_is_decided_in_this_method": false}, "notes_on_the_results": {"notes": ["The remaining notes are on the crystal's structure and ground state.", "The magnetic order is undecided, since the lowest states are too close to rank with confidence.", "Without a U, the gap in r²SCAN of a compound with moments on an open d shell can be several times too narrow."]}, "run_times": {"this_property": ["Our DFT code, r²SCAN single point with density of states (18 atoms, 180 k-points, 1,089-point k-mesh for the density of states, spin-polarised): 9.5 min on 16 vCPUs (Intel Xeon)."]}}